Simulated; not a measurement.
{"formula": "Ag2ZnFeF7", "space_group": "Imma", "property": "band gap and magnetic moments under pressure", "method": {"name": "r²SCAN+U (U = 2.5 eV on Fe), from cells of slightly less and more volume with the shape and atoms relaxed, at 0 K", "program": "dft", "known_error": "In our tests of r²SCAN on nine mostly stiff crystals without moments, the gap's dE/d ln V was on average 1.0 eV from the measured one and its dE/dP 7 meV per GPa, though a soft crystal's error per GPa can be many times that, and those tests say nothing of a magnet's slopes."}, "notes": ["The remaining notes are on the crystal's structure and ground state.", "In our tests on five chlorides and bromides, the gap in r²SCAN with a U was up to 1.5 eV too narrow. We have tested no fluoride, whose gap may be several eV too narrow.", "r²SCAN+U can choose the wrong magnetic order, or give one to a crystal that really has none."], "structure": {"cell": {"a": 7.467, "b": 10.398, "c": 7.572}, "sites": [["Ag", "4a", 0, 0, 0], ["Ag", "4c", 0.25, 0.25, 0.25], ["Zn", "4b", 0, 0, 0.5], ["Fe", "4d", 0.25, 0.25, 0.75], ["F", "4e", 0, 0.25, 0.8297], ["F", "8h", 0, 0.0965, 0.2723], ["F", "16j", 0.2012, 0.1205, 0.5759]], "relaxed_in": "r²SCAN+U (U = 2.5 eV on Fe)", "starting_structure": "a guess, made by putting other elements into another crystal's structure, and relaxing or resizing it with learned potentials"}, "values": {"gap_slope_with_pressure_meV_per_GPa": -42.2, "gap_slope_with_log_volume_eV": 3.45, "least_direct_gap_slope_with_log_volume_eV": 3.46, "log_moment_slope_with_log_volume": 0.02, "hydrostatic_bulk_modulus_GPa": 81.7}, "ground_state": {"method": "r²SCAN+U", "program": "dft", "energy_above_hull_meV_per_atom": 9, "band_gap_eV": 1.54, "magnetic_order": "antiferromagnetic"}, "notes_on_the_results": {"notes": ["With 2% less and more volume (steps of 0.02 in ln V), and the shape and atoms relaxed, in the same magnetic order, the pressure changes by +1.71 and −1.56 GPa, which is a bulk modulus of 81.7 GPa. Each 1% of volume changes a by 0.24%, b by 0.30% and c by 0.46%.", "The r²SCAN+U gap changes by −67 meV when squeezed and by +71 meV when stretched, so dE/d ln V is 3.45 eV and dE/dP is −42.2 meV per GPa.", "The gap stays direct, so the least direct gap has nearly the same slope.", "The integral of the spin density's size, which is 0.44 μB per atom, changes by −0.05% when squeezed and by +0.05% when stretched, so d ln m/d ln V is 0.02."]}, "run_times": {"this_property": ["r²SCAN+U relaxation in a fixed cell, 6 runs (22 atoms, 5×5×5 k-mesh, spin-polarised): from 15 s (1 step) to 46 s (4 steps) on 16 vCPUs (AMD EPYC), summing to 3.4 min.", "r²SCAN+U single point with band energies, 3 runs (22 atoms, 5×5×5 k-mesh, bands at 29 k-points, spin-polarised): 21 to 26 s each on 16 vCPUs (AMD EPYC), summing to 71 s.", "Together these used 74 vCPU-minutes."]}}